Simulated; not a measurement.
{"formula": "U4Tc7Si6", "space_group": "Im-3m", "property": "magnetic ground state among collinear orders", "method": {"name": "r²SCAN", "program": "dft", "known_error": "On compounds of Ce, Yb and the actinides in our tests, it told rightly whether a magnet has a net moment or is an antiferromagnet in 29 of 41, and gave moments to 30 of 43 that have no magnetic order."}, "notes": ["The moments are spins alone, and a site's is that within a sphere whose radius is about 0.4 of its atom's shortest bond.", "A label such as Tc1 counts that element's sites, in the structure's order.", "The values with spin–orbit coupling rest on a further run, with no atom moved and the spins started along c. All the others leave it out.", "The polarisation is averaged over about 0.1 eV.", "A partly filled 5f shell has several states in r²SCAN, and a calculation can end in one that is up to 0.1 eV per atom above the lowest, with another gap and another ranking of the magnetic orders. In our tests, r²SCAN's volumes for metals with moments on uranium ran from 4% too small to 7% too large.", "The moments on uranium are the spins alone, without the orbital moment, which opposes the spin and is usually as large or larger. The real moments on uranium, and their order, may be quite different, and in many such metals they vanish.", "The fillings of the 5f orbitals in these states weren't compared, so some of the difference between them may not be a coupling of the spins.", "DFT can miss strong correlation in the 5f bands of uranium, so the real states at the Fermi level may be quite different.", "r²SCAN can give a metal moments that are too large, or that the real one lacks, and can choose the wrong order."], "caution": "Some of these results are doubtful; see the notes after them.", "structure": {"cell": {"a": 8.198}, "sites": [["U", "8c", 0.25, 0.25, 0.25], ["Tc", "2a", 0, 0, 0], ["Tc", "12d", 0.25, 0, 0.5], ["Si", "12e", 0.3123, 0, 0]], "relaxed_in": "r²SCAN", "starting_structure": "a calculated one from the Materials Project"}, "values": {"magnetic_order": "ferromagnetic", "kind_of_order_is_decided_in_this_method": true, "net_moment_μB_per_formula_unit": 2.76, "magnetisation_T": 0.12, "site_moments_μB": {"U": 0.95, "Tc1": -0.21, "Tc2": -0.23}, "spin_polarisation_at_fermi_level_percent": 20, "with_spin_orbit": {"sizes_of_spin_moments_μB": {"U": 0.58, "Tc": 0.13}, "net_spin_moment_μB_per_formula_unit": 1.88}, "without_it_on_the_same_k_points": {"sizes_of_spin_moments_μB": {"U": 0.98, "Tc": 0.23}, "net_spin_moment_μB_per_formula_unit": 2.98}, "list_of_orders": [{"order": "parallel spins", "energy_meV_per_magnetic_atom": 0}, {"order": "spins opposed in 1/6 of the U–U pairs at 4.10 Å and 1/3 at 5.80 Å", "energy_meV_per_magnetic_atom": 23}, {"order": "spins opposed in 1/3 of the U–U pairs at 4.10 Å and half at 5.80 Å", "energy_meV_per_magnetic_atom": 30}, {"order": "spins opposed in 1/3 of the U–U pairs at 4.10 Å and 2/3 at 5.80 Å", "energy_meV_per_magnetic_atom": 32}]}, "ground_state": {"method": "r²SCAN", "program": "dft", "energy_above_hull_meV_per_atom": 0}, "notes_on_the_results": {"notes": ["By their coarse meshes of k-points, the list's energies can be several meV off.", "This is the lowest state found from seven collinear starts. The list's distances and energies, per U, are from rougher runs with fewer k-points, on the structure relaxed from parallel spins. With the two compared states relaxed and with the full k-points, the best other state of short period lies 35 meV per U higher. An order that turns over less often, as with two layers up and two down, lies closer to parallel spins, at +22 meV per U with the full k-points, but isn't counted as the best other state. At least one more order whose period is longer than the shortest in its direction lies closer too, and isn't counted either. The list leaves out further states, from +38 up.", "Spin–orbit coupling takes the ground state's density of states at the Fermi level from 0.49 to 0.72 per eV per atom. So large a change may come from a sharp peak, and is then unreliable."]}}